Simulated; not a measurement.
{"formula": "C9H14CuF3O3S", "space_group": "P-1", "property": "band gap under pressure", "method": {"name": "r²SCAN+rVV10, from cells of slightly less and more volume with the shape and atoms relaxed, at 0 K", "program": "dft", "known_error": "In our tests of r²SCAN on nine mostly stiff crystals without moments, the gap's dE/d ln V was on average 1.0 eV from the measured one and its dE/dP 7 meV per GPa, though a soft crystal's error per GPa can be many times that."}, "notes": ["Its molecules, chains or layers are only weakly bound to one another, so the modulus, and any slope per GPa, is rough.", "The remaining notes are on the crystal's structure and ground state.", "r²SCAN binds monovalent Cu in oxides too weakly against divalent Cu and the metal, by about 0.1 eV for each Cu atom in our test against measurement. So it makes Cu₂O unstable against CuO and Cu, though the real one is stable.", "r²SCAN+rVV10 puts Cu's and Ag's filled d levels too high, so such a compound's gap is typically 0.6 to 1.1 eV too narrow, and can close."], "caution": "Some of these results are doubtful; see the notes after them.", "values": {"gap_slope_with_pressure_meV_per_GPa": -41.2, "gap_slope_with_log_volume_eV": 0.53, "least_direct_gap_slope_with_log_volume_eV": 0.4, "hydrostatic_bulk_modulus_GPa": 12.8}, "structure": {"cell": {"a": 4.962, "b": 10.735, "c": 11.194, "alpha": 89.83, "beta": 78.53, "gamma": 82.31}, "sites": [["Cu", "2i", 0.1464, 0.1237, 0.4107], ["H", "2i", 0.0602, 0.6758, 0.0537], ["H", "2i", 0.0262, 0.4935, 0.1958], ["H", "2i", 0.1235, 0.8826, 0.9691], ["H", "2i", 0.1467, 0.6775, 0.6236], ["H", "2i", 0.1737, 0.6664, 0.8959], ["H", "2i", 0.2062, 0.8702, 0.7176], ["H", "2i", 0.1922, 0.0029, 0.1441], ["H", "2i", 0.2164, 0.1226, 0.9512], ["H", "2i", 0.2543, 0.4484, 0.9785], ["H", "2i", 0.3011, 0.3999, 0.3507], ["H", "2i", 0.3847, 0.4982, 0.1604], ["H", "2i", 0.3935, 0.1262, 0.1385], ["H", "2i", 0.4442, 0.3115, 0.0181], ["H", "2i", 0.4648, 0.2816, 0.2431], ["C", "2i", -0.0021, 0.1606, 0.2607], ["C", "2i", 0.0054, 0.3004, 0.0321], ["C", "2i", 0.0336, 0.2714, 0.3159], ["C", "2i", 0.0674, 0.1571, 0.0341], ["C", "2i", 0.1814, 0.1052, 0.1451], ["C", "2i", 0.2275, 0.4346, 0.1694], ["C", "2i", 0.2459, 0.3729, 0.0444], ["C", "2i", 0.2715, 0.345, 0.2733], ["C", "2i", 0.4068, 0.7315, 0.3071], ["O", "2i", 0.2517, 0.9392, 0.4408], ["O", "2i", 0.3351, 0.0695, 0.7222], ["O", "2i", 0.324, 0.1947, 0.5373], ["S", "2i", 0.484, 0.1331, 0.6227], ["F", "2i", 0.2691, 0.6625, 0.391], ["F", "2i", 0.2455, 0.7713, 0.2291], ["F", "2i", 0.3669, 0.3404, 0.7532]], "relaxed_in": "r²SCAN+rVV10", "starting_structure": "a measured one from the Crystallography Open Database"}, "ground_state": {"method": "r²SCAN+rVV10", "program": "dft", "energy_above_hull_meV_per_atom": 240, "band_gap_eV": 4.17, "magnetic_order": "none"}, "notes_on_the_results": {"notes": ["With 2% less and more volume (steps of 0.02 in ln V), and the shape and atoms relaxed, the pressure changes by +0.29 and −0.23 GPa, which is a bulk modulus of 12.8 GPa. Each 1% of volume changes a by 0.43%, b by 0.40% and c by 0.14%, and the angles too.", "The r²SCAN+rVV10 gap changes by −10 meV when squeezed and by +11 meV when stretched, so dE/d ln V is 0.53 eV and dE/dP is −41.2 meV per GPa.", "The least direct gap changes by −7 meV when squeezed and by +9 meV when stretched, so its dE/d ln V is 0.40 eV and its dE/dP is −31.5 meV per GPa.", "A slope of under 1 eV in the volume is within the method's error, so even its sign is unsure.", "The remaining notes are on the crystal's structure and ground state.", "Its volume ends 6% smaller than in the measured structure from which it began. The calculation leaves out thermal and zero-point expansion."]}, "run_times": {"this_property": ["r²SCAN+rVV10 relaxation in a fixed cell, 11 runs (62 atoms, 84 k-points): from 35 s (1 step) to 2.4 min (10 steps) on 16 vCPUs (AMD EPYC), summing to 18 min.", "r²SCAN+rVV10 single point with band energies, 3 runs (62 atoms, 20 k-points, bands at 38 k-points): 16 to 21 s each on 16 vCPUs (AMD EPYC), summing to 56 s.", "Together these used 5.0 vCPU-hours."]}}